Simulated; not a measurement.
{"molecule": "WOBr3", "what": "The cross section and rate for the ionisation of tribromooxotungsten by electrons, with its polarisability, in the gas", "formula": "Br3OW", "about": "Each species is calculated as one molecule in vacuum, in its lowest form found. Molecules are chosen to fill series, and some have never been made.", "series": ["The ions of MOBr3, in the gas", "The ions of W(O)X3, in the gas", "The ions of WOBrₙ, in the gas"], "method": {"structure": "The lowest form found of the neutral, a doublet, from starts that the learned potential OrbMol-v2 proposed. It was relaxed in ωB97X-D3(BJ), in PySCF.", "cross_section": "The binary-encounter-Bethe (BEB) model of Kim and Rudd (Phys. Rev. A 50, 3954), a formula with no fitted constant, on the binding and kinetic energies of Hartree–Fock orbitals from PySCF 2.15.1. Those are in def2-TZVP. The level with the largest share (88%) of the orbital that ωB97X-D3(BJ)'s ion lacks is moved to ωB97M-V's vertical ionisation energy, as is any that lies above that, and the others keep Hartree–Fock's energies, which are often too deep. The rates depend strongly on those levels, so they're rougher than the peak. It's the total over all the ions that a collision gives, but leaves out excitation followed by autoionisation. Orbitals of like energies are listed together. Atoms beyond Ne have that basis uncontracted, and SBKJC core potentials, after Huo and Kim (Chem. Phys. Lett. 319, 576). Ionisation from those cores is left out.", "on_G₀W₀'s_levels": "The same sum, on ωB97X-D3(BJ)'s orbitals in that basis, with their binding energies from PySCF's G₀W₀ (density-fitted, by analytic continuation), and with no level moved. Each estimates a band of the photoelectron spectrum, without spin–orbit coupling, though beyond about 20 eV a real band often breaks up into satellites. Levels that DFT puts deeper than 40 eV only keep DFT's energies, and are marked so. A level's make-up is Löwdin's, in the free atoms' orbitals. Each spin has levels of its own, which only roughly stand for the ion's multiplets.", "dipole_and_polarisability": "ωB97M-V without its VV10 term, in PySCF, with all electrons in x2c-TZVPPall and diffuse functions. The polarisability is the electronic part alone, from the dipole in small static fields."}, "checks_against_measurements": ["On 1 measured peak cross section of a transition metal's compound, BEB on Hartree–Fock's levels is off by 0.30 Å² (2.0%), but that is too few to judge. BEB on G₀W₀'s levels is off by 9.7%.", "The rates, and the cross sections away from the peak, aren't checked.", "On 23 measured first photoelectron bands of transition metals' compounds (mostly closed shells), G₀W₀ is off by a mean of 0.25 eV (2.6%) and at most 0.7 eV, which passes the limit of 5% that was set beforehand. Their deeper levels aren't checked.", "On 16 measured polarisabilities (of hydrides, halides, three metallocenes and OsO4), ωB97M-V is off by a mean of 0.31 Å³ (3.6%), which passes the limit of 6% that was set beforehand, as do its trends. It had no case like this one, so this counts as unchecked."], "vertical_ionisation_energy_eV": {"ωB97M-V": 8.32, "PBE0-D3(BJ)": 8.08, "r²SCAN-D4": 7.87, "B2GP-PLYP-D3(BJ)": 7.8, "CCSD(T)": 8.0}, "Hartree–Fock_orbitals_[binding_eV,kinetic_eV,electrons]": [[10.1, 36.9, 1, "moved to the ionisation energy"], [11.3, 19.1, 1], [11.8, 19.1, 1], [11.8, 21.3, 2], [12.1, 20.9, 2], [12.9, 18.8, 2], [13.0, 19.8, 3], [13.5, 25.1, 1], [13.9, 24.4, 3], [14.8, 21.5, 2], [15.6, 30.6, 1], [15.7, 45.7, 1], [16.3, 47.9, 2], [16.3, 52.8, 1], [16.8, 62.9, 2], [28.5, 14.3, 4], [29.1, 14.2, 2], [34.7, 81.5, 1], [35.5, 83.2, 1], [56.1, 50.4, 2], [58.4, 49.6, 4], [97.9, 36.7, 2], [561.4, 794.6, 2]], "BEB_cross_section_Å²": {"10 eV": 0.159, "12 eV": 0.417, "15 eV": 2.28, "20 eV": 6.33, "30 eV": 11.4, "50 eV": 15.3, "70 eV": 16.0, "100 eV": 15.4, "200 eV": 12.0, "500 eV": 6.96, "1000 eV": 4.2}, "its_peak": {"eV": 70, "Å²": 16.0}, "BEB_rate_coefficient_for_Maxwellian_electrons_m³_per_s": {"kT = 2 eV": {"value": 3.8e-16, "with_the_methods'_highest_and_lowest_ionisation_energies": [3.8e-16, 4.6e-16]}, "kT = 3 eV": {"value": 3.2e-15, "with_the_methods'_highest_and_lowest_ionisation_energies": [3.2e-15, 3.5e-15]}, "kT = 5 eV": {"value": 2.2e-14, "with_the_methods'_highest_and_lowest_ionisation_energies": [2.2e-14, 2.3e-14]}, "kT = 10 eV": {"value": 1.1e-13, "with_the_methods'_highest_and_lowest_ionisation_energies": [1.1e-13, 1.2e-13]}}, "on_G₀W₀'s_levels": {"G₀W₀_levels_[binding_eV,kinetic_eV,electrons,make-up]": [[8.1, 40.3, 1, "48% W 5d, 47% Br 4p"], [10.7, 19.6, 1, "99% Br 4p"], [11.1, 21.4, 3, "95% Br 4p"], [11.3, 22.7, 2, "90% Br 4p"], [12.0, 22.0, 3, "86% Br 4p"], [12.1, 21.0, 2, "88% Br 4p"], [12.4, 25.4, 1, "80% Br 4p"], [12.8, 25.2, 2, "72% Br 4p, 20% W 5d"], [13.0, 25.1, 2, "63% Br 4p, 30% W 5d"], [13.7, 22.7, 2, "70% Br 4p"], [14.3, 50.4, 3, "58% O 2p, 31% W 5d"], [14.4, 56.2, 2, "58% O 2p, 26% W 5d"], [14.5, 49.7, 1, "52% O 2p, 31% W 5d"], [24.3, 14.6, 4, "92% Br 4s"], [24.7, 14.6, 2, "89% Br 4s"], [29.1, 83.6, 2, "80% O 2s"], [51.4, 50.1, 4, "98% W 5p", "DFT's"], [52.2, 49.4, 2, "94% W 5p", "DFT's"], [87.3, 37.2, 2, "97% W 5s", "DFT's"], [524.8, 793.9, 2, "100% O 1s", "DFT's"]], "BEB_cross_section_Å²": {"10 eV": 0.179, "12 eV": 0.728, "15 eV": 3.48, "20 eV": 8.19, "30 eV": 13.9, "50 eV": 17.9, "70 eV": 18.5, "100 eV": 17.6, "200 eV": 13.6, "500 eV": 7.82, "1000 eV": 4.7}, "its_peak": {"eV": 67, "Å²": 18.5}, "BEB_rate_coefficient_for_Maxwellian_electrons_m³_per_s": {"kT = 2 eV": 5.6e-16, "kT = 3 eV": 4.5e-15, "kT = 5 eV": 2.9e-14, "kT = 10 eV": 1.4e-13}, "agreement": "Its first level, at 8.12 eV, is 2% below ωB97M-V's vertical ionisation energy without its spin–orbit shift. Its peak is 16% above that on Hartree–Fock's levels, and its rate at kT = 3 eV is 40% above theirs."}, "in_ωB97M-V": {"dipole_moment_D": 1.36, "mean_polarisability_Å³": 16.2}, "atoms_in_ωB97X-D3(BJ)_Å": "W 0.000 0.000 0.000; O 0.222 -1.487 -0.727; Br -2.361 0.346 0.236; Br 0.426 1.682 -1.655; Br 1.188 0.406 2.035", "run_times": ["ωB97X-D3(BJ) relaxations of a neutral species, with its vibrations, and its single points in four functionals and with spin–orbit coupling, and its ions at that structure, its Hartree–Fock orbitals and its dipole in small fields, in PySCF (5 atoms): 1,748 s on 8 vCPUs (Intel Xeon).", "ωB97X-D3(BJ) single points of a neutral and its cation, with the neutral's Hartree–Fock orbitals and G0W0 levels, in PySCF (5 atoms): 192 s on 8 vCPUs (AMD EPYC)."]}